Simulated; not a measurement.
{"formula": "Li2BaU2S7", "space_group": "I4/mmm", "property": "refractive index and optical absorption", "method": {"name": "r²SCAN by independent particles, moved to HSE06's gap, without excitons, local fields, phonons or spin–orbit coupling", "program": "dft", "known_error": "We have no test on magnets, and in our tests on 54 other crystals with direct gaps over 1.2 eV, it missed the refractive index measured below the gap by 3% on average."}, "notes": ["In a magnet one shift for all transitions is crude, and those within an ion's own shell, which colour many such crystals, are missing. With uranium, spin–orbit coupling could lower the edge by anything from almost nothing to about 1.2 eV, and no value from this spectrum is corrected for that. If p, d or f levels of uranium form a band edge, spin–orbit coupling mixes them, which can brighten a weak or forbidden transition, though not one that parity forbids. r²SCAN misplaces the f levels of uranium, so the transitions from or to them are unreliable.", "Spin–orbit coupling, which is left out, splits a partly filled f shell, and may change the gap and this spectrum markedly.", "The onsets share the error of HSE06's gap. We have no test on such magnets, and in our tests on four magnetic dioxides of actinides HSE06 missed the measured gap by 0.3 eV on average.", "The remaining notes are on the crystal's structure and ground state.", "A partly filled 5f shell has several states in r²SCAN, and a calculation can end in one that is up to 0.1 eV per atom above the lowest, with another gap and another ranking of the magnetic orders.", "The ground state's moments on uranium are the spins alone, without the orbital moments that spin–orbit coupling brings. The real moments on uranium, and their order, may be quite different, or they may vanish.", "r²SCAN puts the filled 5f levels of uranium too high and the empty ones too low, so the real gap may be much wider than r²SCAN's.", "With spin–orbit coupling a gap in r²SCAN is usually too narrow, so it needn't be nearer the real one than the gap without.", "r²SCAN can choose the wrong magnetic order, or give one to a crystal that really has none."], "caution": "Some of these results are doubtful; see the notes after them.", "structure": {"cell": {"a": 5.235, "c": 21.132}, "sites": [["Li", "4d", 0, 0.5, 0.25], ["Ba", "2a", 0, 0, 0], ["U", "4e", 0, 0, 0.3769], ["S", "2b", 0, 0, 0.5], ["S", "4e", 0, 0, 0.2599], ["S", "8g", 0, 0.5, 0.1126]], "relaxed_in": "r²SCAN", "starting_structure": "a calculated one from the Alexandria database"}, "values": {"refractive_index_at_long_wavelengths": 2.66, "electronic_permittivity": 7.05, "refractive_index_at_589_nm": 3.32, "refractive_index_at_589_nm_by_polarisation": {"across c": 3.39, "along c": 3.17}, "birefringence_at_long_wavelengths": 0.057, "birefringence_at_589_nm": 0.225, "abbe_number": null, "onset_of_direct_absorption_at_1_per_μm_eV": 2.15, "onset_above_band_gap_eV": 0.12, "onset_of_direct_absorption_at_10_per_μm_eV": 2.24, "direct_absorption_at_589_nm_per_μm": 0.55, "efficiency_of_an_ideal_solar_cell_0.5_μm_thick_by_direct_absorption_percent": 19.6}, "ground_state": {"method": "r²SCAN", "program": "dft", "energy_above_hull_meV_per_atom": 41, "magnetic_order": "antiferromagnetic"}, "notes_on_the_results": {"notes": ["Every transition is moved up by 0.80 eV, which makes the least direct gap 2.04 eV, as in HSE06. That is also its band gap, to within 0.02 eV.", "The transition across r²SCAN's least direct gap is forbidden or nearly so: its Kane energy 2|p|²/m is under 0.01 eV. The first transition at that point whose mean Kane energy is 1 eV or more lies 2.24 eV higher.", "The polarisations' onsets lie close together: their spread, from where one reaches 1 per μm to where all do, is 0.08 eV.", "Up to 9 eV, the mean ε₂, smoothed by 0.1 eV, has peaks of 7.1 at 2.6 eV, 6.0 at 3.9 eV, 5.7 at 4.9 eV and 7.5 at 6.2 eV.", "Light of 589 nm lies above the direct gap, so the index there is the real part of a complex one, which we haven't tested and which can change fast with the wavelength. The mean index rises by 0.0549 from 656 to 486 nm, for an Abbe number of 42.5, which doesn't count, since the crystal absorbs at or near those wavelengths.", "Sunlight (AM1.5G) offers 14.1 mA/cm² above the band gap of 2.02 eV, of which a film 500 nm thick on a mirror, with no reflection at its front, absorbs 12.4. With only the radiative loss of a perfect absorber with that gap, a film's efficiency would be 19.6%."]}, "run_times": {"this_property": ["HSE06 single point with band energies (24 atoms, 15 k-points, bands at 9 k-points, spin-polarised): 15 min on 16 vCPUs (Intel Xeon).", "HSE06 single point with band energies (24 atoms, 15 k-points, bands at 9 k-points, spin-polarised): 9.8 min on 32 vCPUs (Intel Xeon).", "PBEsol+U single point, 2 runs (24 atoms, 6 k-points, spin-polarised): 42 s each on 4 vCPUs (Intel Xeon).", "PBEsol+U search for the lowest filling of the orbitals (24 atoms, 6 k-points, spin-polarised, light settings): 33 s on 4 vCPUs (Intel Xeon).", "r²SCAN single point with independent-particle optics, 2 runs (24 atoms, 75 k-points, spin-polarised): 29 s (1 k-point for the optics, 94 empty bands) and 22 min (164 empty bands, k·p interpolation between the k-points) on 16 vCPUs (Intel Xeon).", "Together these used 15 vCPU-hours."]}}